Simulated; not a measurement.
{"formula": "Ti2AlC", "space_group": "R-3m", "property": "electric field gradients and quadrupole couplings", "method": {"name": "r²SCAN", "program": "dft", "known_error": "In our tests on 74 crystals, 83 quadrupole couplings of various elements lay typically 10% from the measured ones, and within 25% four times in five, though small ones can be far off."}, "notes": ["The gradients are for atoms at rest. Vzz is the tensor's principal value of largest size. A coupling is the size of eQVzz/h, for the isotope's tabulated quadrupole moment Q (Stone, IAEA, INDC(NDS)-0833, 2021)."], "caution": "Some of these results are doubtful; see the notes after them.", "values": {"sites": {"Ti": {"Vzz_1e21_V_per_m2": 2.53, "asymmetry": 0.0, "isotope": "49Ti", "quadrupole_coupling_size_MHz": 15.1, "highest_NQR_line_MHz": 3.24}, "Al": {"Vzz_1e21_V_per_m2": -4.86, "asymmetry": 0.0, "Vzz_axis": "along c", "isotope": "27Al", "quadrupole_coupling_size_MHz": 17.2, "highest_NQR_line_MHz": 5.16}, "C": {"Vzz_1e21_V_per_m2": 0.18, "asymmetry": 0.0}}}, "structure": {"cell": {"a": 3.056, "c": 20.656}, "sites": [["Ti", "6c", 0, 0, 0.2221], ["Al", "3a", 0, 0, 0], ["C", "3b", 0, 0, 0.5]], "relaxed_in": "r²SCAN", "starting_structure": "a calculated one from the Alexandria database"}, "ground_state": {"method": "r²SCAN", "program": "dft", "energy_above_hull_meV_per_atom": 47, "magnetic_order": "none"}, "notes_on_the_results": {"notes": ["By Löwdin's projections, Al's p orbital along the axis of Vzz holds 1.09 electrons, and the two across it 0.69 each on average. These counts move charge from anions to cations, so they compare only between sites with like neighbours, and to about 0.03 electron. In our tests such counts followed large changes of a gradient, but not always those of about 10%.", "At Ti and C, a coarser mesh of k-points may change the gradient by up to a quarter, or by 0.04 × 10²¹ V/m² where it is small.", "The remaining notes are on the crystal's structure and ground state.", "The crystal lies 47 meV per atom above another structure of this formula, one from the Materials Project in space group P6_3/mmc."]}, "run_times": {"this_property": ["r²SCAN single point with electric field gradients (4 atoms, 21,168 k-points): 7 s on 16 vCPUs (AMD EPYC).", "r²SCAN single point with electric field gradients (4 atoms, 7,744 k-points): 16 s on 4 vCPUs (AMD EPYC).", "r²SCAN single point (4 atoms, 4,624 k-points): 13 s on 4 vCPUs (AMD EPYC).", "Together these used 3.8 vCPU-minutes."]}}